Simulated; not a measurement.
{"formula": "TiGe2", "space_group": "Fddd", "property": "dilute substitutional solute", "of": {"solute": "Ru"}, "method": {"name": "r²SCAN supercell, relaxed in a fixed cell and corrected for its strain", "program": "dft", "known_error": "In pure non-magnetic metals, plain r²SCAN missed 22 measured heats of solution by 0.13 eV on average and up to 0.5, 32 changes of volume by 0.6 Å³ and up to 3.8, with transition metals' the worst, and 18 bindings with a vacancy by 0.07 eV and up to 0.2, and all three heats at saturation were 0.3 to 0.7 eV too high; no compound was checked."}, "notes": ["One atom of Ru took the place of one of Ti or Ge in a supercell of 48 atoms that repeats every 10.0 Å, and the atoms were relaxed in the fixed cell. Each of two unlike sites was calculated.", "No site between the atoms was calculated. Each relaxation kept its starting symmetry, so a lower form with less would have been missed. Zero-point motion and the entropy of vibrations are left out.", "The remaining notes are on the crystal's structure and ground state.", "A real form can lie above another if it is made at high pressure or temperature. DFT can also misrank two forms, as r²SCAN puts rutile above anatase, and hcp Co above bcc."], "caution": "The crystal's structure or ground state is in some doubt; see the notes after the results.", "values": {"replaces": "Ti", "heat_of_solution_from_its_element_eV": 0.06, "chemical_potential_of_the_replaced_atom_for_that_heat_from_its_element_eV": -1.33, "heat_of_solution_at_saturation_eV": 0.92, "change_of_volume_Å3_per_solute_atom": -4.2}, "structure": {"origin_choice": 2, "cell": {"a": 5.031, "b": 8.618, "c": 8.755}, "sites": [["Ti", "8a", 0.125, 0.125, 0.125], ["Ge", "16f", 0.125, 0.4572, 0.125]], "relaxed_in": "r²SCAN", "starting_structure": "a calculated one from the Materials Project"}, "ground_state": {"method": "r²SCAN", "program": "dft", "energy_above_hull_meV_per_atom": 48, "magnetic_order": "none"}, "notes_on_the_results": {"notes": ["Its heat of solution on Ti is 0.06 eV, counted from hcp Ru (space group P6_3/mmc). That is for the growth of the host that favours the solute most, with a chemical potential, counted from the element at 0 K, of −1.33 eV for Ti, in equilibrium with elemental Ge. It would be 0.95 eV on Ge, in the growth that favours each. At saturation the heat on Ti is 0.92 eV, with chemical potentials, counted from the elements at 0 K, of −0.86 eV for Ru and −1.33 eV for Ti, in equilibrium with elemental Ge and solid Ru₂TiGe from the Materials Project. The higher that is, the less dissolves. The host lies 48 meV per atom above its competing phases, which set the chemical potentials. Its own atoms' are on average that much higher, and one element's may be several times that, which would shift the heats.", "Relaxing moves the nearest atoms: 10 Ge by under 0.01 Å on average. By the cell's stress and the host's bulk modulus, each atom of Ru would shrink the crystal by 4.2 Å³, or 26% of a mean atom's volume. The Ru has next to no moment.", "The remaining notes are on the crystal's structure and ground state.", "Another structure of this formula, one built by analogy with a form of HfGe₂, in space group Cmcm, lies 10 meV per atom below the crystal."]}, "run_times": {"this_property": ["Choice of a supercell: 3 s on 16 vCPUs (AMD EPYC).", "r²SCAN single point, 3 runs (6 atoms, 12×12×12 k-mesh): 22 to 30 s each on 4 vCPUs (AMD EPYC), summing to 79 s.", "r²SCAN single point, 4 runs (48 atoms): from 79 s (3×3×3 k-mesh, spin-polarised) to 2.8 min (6×6×6 k-mesh) on 16 vCPUs (AMD EPYC), summing to 8.2 min.", "r²SCAN relaxation in a fixed cell, 4 runs (48 atoms, 3×3×3 k-mesh): from 32 s (4 steps) to 94 s (8 steps) on 16 vCPUs (AMD EPYC), summing to 3.6 min.", "Together these used 3.2 vCPU-hours.", "Its runs, timed or not, include those on the perfect crystal, but not any shared ones behind its elements' energies and its competing phases."]}}